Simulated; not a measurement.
{"formula": "Ba2Ni2Ga", "space_group": "R-3m", "property": "plasma frequency and Fermi velocity", "method": {"name": "r²SCAN+rVV10", "program": "The DFT code and BoltzTraP2 26.3.1", "known_error": "In our tests on 28 metals, its plasma frequencies missed the measured ones by 13% in the median and were mostly too high, most of all in the magnets Fe and FeSn, at 1.7 and 2.6 times the measured."}, "notes": ["BoltzTraP2 interpolated the bands from 1118 irreducible k-points. The sums over the Fermi surface are at 300 K, without spin–orbit coupling. The plasma frequency is Drude's, unscreened. All electrons are taken to have one mean free path λ, which isn't calculated. Correlations that make electrons heavier are left out.", "These are the figures of the magnetic order that is given, and can change much with that order.", "The remaining notes are on the crystal's structure and ground state.", "r²SCAN+rVV10 can give a metal moments that are too large, or that the real one lacks, and can choose the wrong order."], "caution": "The crystal's structure or ground state is in some doubt; see the notes after the results.", "values": {"plasma_frequency_eV": 3.54, "rms_fermi_velocity_1e5_m_per_s": 4.23, "resistivity_times_mean_free_path_1e-16_ohm_m2": 18.4, "lowest_plasma_frequency_eV": 1.91, "highest_plasma_frequency_eV": 4.12, "resistivity_times_mean_free_path_along_best_axis_1e-16_ohm_m2": 14.3, "resistivity_times_mean_free_path_along_worst_axis_1e-16_ohm_m2": 42.1, "spin_polarisation_of_current_percent": 7}, "structure": {"cell": {"a": 4.195, "c": 27.551}, "sites": [["Ba", "6c", 0, 0, 0.4268], ["Ni", "6c", 0, 0, 0.32], ["Ga", "3a", 0, 0, 0]], "relaxed_in": "r²SCAN+rVV10", "starting_structure": "a calculated one from the Alexandria database"}, "ground_state": {"method": "r²SCAN+rVV10", "program": "dft", "energy_above_hull_meV_per_atom": 0, "magnetic_order": "ferromagnetic", "kind_of_order_is_decided_in_this_method": false}, "notes_on_the_results": {"notes": ["The plasma frequency is 4.12 eV in the ab plane and 1.91 along c, with a root mean square of 3.54.", "The resistivity times λ is 14.3 × 10⁻¹⁶ Ω m² in the ab plane and 42.1 along c, with a harmonic mean of 18.4.", "The mean plasma frequency is 2.59 eV for the majority spin and 2.41 eV for the minority spin, which add in squares. In these sums the two spins have 0.38 and 0.37 states per eV and atom, with root-mean-square velocities of 4.37 and 4.09 × 10⁵ m/s. With one relaxation time, the current's spin polarisation is 7%, in favour of the majority spin.", "The remaining notes are on the crystal's structure and ground state.", "The magnetic order is undecided, since a rougher run with opposed spins, which are slight within the atomic spheres, ended near or below parallel spins and wasn't followed up."]}, "run_times": {"this_property": ["r²SCAN+rVV10 single point with band energies, 7 runs (5 atoms, 722 k-points, spin-polarised): from 16 s (bands at 169 k-points) to 40 s (bands at 1,118 k-points) on 16 vCPUs (AMD EPYC), summing to 3.0 min.", "BoltzTraP2, band interpolation and Boltzmann transport, 4 runs (5 atoms, 8 bands): from 4 s (66 irreducible k-points) to 14 s (1,118 irreducible k-points) on 4 vCPUs, summing to 33 s.", "Together these used 50 vCPU-minutes."]}}